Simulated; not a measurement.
{"formula": "Ca3Cu2O4I2", "space_group": "I4/mmm", "property": "effective masses", "method": {"name": "r²SCAN+rVV10 without spin–orbit coupling or phonons, as the bare bands' conductivity masses, averaged over each edge's carriers at 300 K", "program": "The DFT code and BoltzTraP2 26.3.1", "known_error": "We have no test on magnets, whose masses depend strongly on the functional."}, "notes": ["A carrier's mass is the harmonic mean over directions.", "The distance to the next band is the least at one k-point, among the states within 0.1 eV of the edge.", "The moments are held in their order, which a real crystal may have lost at 300 K. Another order, even of nearly the same energy, can halve or double a heavy mass.", "Values are capped at 50 mₑ. A heavier mass is only rough, and the interpolation's noise can make it far too light.", "The remaining notes are on the crystal's structure and ground state.", "Without a U, the gap in r²SCAN+rVV10 of a compound with moments on an open d shell can be several times too narrow.", "r²SCAN+rVV10 can choose the wrong magnetic order, or give one to a crystal that really has none."], "caution": "Some of these results are doubtful; see the notes after them.", "values": {"electron_mass_mₑ": 1.1, "electron_masses_by_direction_mₑ": {"in the ab plane": 0.73, "along c": "over 50"}, "electron_density_of_states_mass_mₑ": 2.9, "effective_density_of_conduction_states_at_300_K_per_cm3": 1.3e+20, "distance_to_the_next_conduction_band_of_its_spin_eV": 0.0, "hole_mass_mₑ": 0.53, "hole_masses_by_direction_mₑ": {"in the ab plane": 0.36, "along c": "over 50"}, "hole_density_of_states_mass_mₑ": 2.8, "effective_density_of_valence_states_at_300_K_per_cm3": 1.2e+20, "distance_to_the_next_valence_band_of_its_spin_eV": 0.0}, "structure": {"cell": {"a": 3.875, "c": 25.627}, "sites": [["Ca", "2a", 0, 0, 0], ["Ca", "4e", 0, 0, 0.1202], ["Cu", "4e", 0, 0, 0.4394], ["O", "8g", 0, 0.5, 0.0615], ["I", "4e", 0, 0, 0.3135]], "relaxed_in": "r²SCAN+rVV10", "starting_structure": "a calculated one, made by putting other elements into a structure from the Materials Project or the Crystallography Open Database and relaxing it with the learned potential PET-OMat"}, "ground_state": {"method": "r²SCAN+rVV10", "program": "dft", "energy_above_hull_meV_per_atom": 0, "magnetic_order": "antiferromagnetic"}, "notes_on_the_results": {"notes": ["Electrons: 0.73 mₑ in the ab plane and 170 along c, with a harmonic mean of 1.09. Their density-of-states mass, with all bands and valleys, is 2.93 mₑ. Two bands of one spin meet at the edge, to within 5 meV.", "Holes: 0.36 mₑ in the ab plane and 1400 along c, with a harmonic mean of 0.53. Their density-of-states mass, with all bands and valleys, is 2.82 mₑ. Two bands of one spin meet at the edge, to within 5 meV.", "The gap of these bands, 0.50 eV, is well under HSE06's, 2.18, but HSE06 can overstate the gaps of such compounds, so either may be the nearer.", "The magnetic cell is twice as large as the crystal's primitive cell. That folds the bands, so the next band can be the same one, brought from another wavevector."]}, "run_times": {"this_property": ["r²SCAN+rVV10 single point with band energies, 7 runs (22 atoms, 100 k-points, spin-polarised): from 11 s (bands at 2 k-points) to 3.4 min (bands at 254 k-points) on 16 vCPUs, summing to 12 min.", "BoltzTraP2, band interpolation and Boltzmann transport (22 atoms, 12 bands, 744 irreducible k-points): 24 s on 4 vCPUs (AMD EPYC).", "Together these used 3.3 vCPU-hours."]}}